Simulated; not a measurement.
{"series": "Mo(CH2CHCH2)Cp(CO)2* → Mo(cyclo[CCHCHCHCH])(CH2CHCH2)(CO)2* + H* (Cp is cyclopentadienyl, C5H5) on Mo(321)", "what_changes": "the layer that covers the face", "about": "These values are gathered from the members' own records, and the series may have further members that aren't given here. A pair of members is compared in the methods that have both. The methods disagree on it if two put it in opposite orders, each by more than any stated margin, and it's otherwise too close to tell if one is within that margin. Signs are counted likewise. A percentage is null where the mean size is within the margin. Agreement between methods doesn't show that they're right.", "quantities": [{"quantity": "the top above the free molecule, in eV", "methods_and_checks": ["Plane-wave PAW DFT. rev-vdW-DF2 made the structures and vibrations, from starts that learned potentials proposed, and r²SCAN+rVV10, optB88-vdW and RPBE are single points on those structures. optB88-vdW is close kin to rev-vdW-DF2, so their agreement shows little. RPBE has no dispersion, so it binds large fragments too weakly, to the slab and to each other. A star marks what is adsorbed. Energies are electronic, with no zero-point energy unless they say so. PET-MAD ran with D3 dispersion. A covered cell keeps its whole layer, and no barrier to getting through that is counted. Against 15 barriers of small molecules on Ru, Rh, Ir and NiAl, derived from measurements (three are those of functionals that match molecular beams, one of them RPBE), the mean absolute error was 0.41 eV (46% of the mean size) in rev-vdW-DF2, 0.50 (55%) in r²SCAN+rVV10, 0.35 (39%) in optB88-vdW and 0.16 (18%) in RPBE. On average rev-vdW-DF2 put the 7 from the gas 0.56 eV (77%) too low, the 5 splittings on the surface 0.29 eV (31%) too low and the 3 recombinations 0.28 eV (22%) too high. In rev-vdW-DF2, 29 differences between them of over 0.2 eV (0.87 on average) were 58% off, and 86% had the right sign. So rev-vdW-DF2 missed our pass mark (0.2 eV and 25%, with differences under 50% off and 85% right in sign). RPBE met it. Trends between faces are barely tested. No measured case had a halogen, a precursor or a large ligand, or was on Mo or a silicide. That check is of clean faces. Among spectators only two values were checked, water's binding among O on Ru and CO's barrier to burning among O on Rh (with 0.44 of a layer, against the measured 0.5), and the mean absolute error was 0.18 eV (20% of the mean size) in rev-vdW-DF2, 0.33 (37%) in r²SCAN+rVV10, 0.18 (21%) in optB88-vdW and 0.27 (30%) in RPBE. These are too few for a pass."], "members": [{"member": "none", "rev-vdW-DF2": -4.76, "r²SCAN+rVV10": -5.41, "optB88-vdW": -4.16, "RPBE": -1.36}, {"member": "(Cp)*, 3 in the cell, or 1.8 a nm² (Cp is cyclopentadienyl, C5H5)", "note": "Its own record lists doubts.", "rev-vdW-DF2": -4.19, "r²SCAN+rVV10": -4.89, "optB88-vdW": -3.71, "RPBE": -0.12}, {"member": "CH2CHCH2*, 3 in the cell, or 1.8 a nm²", "note": "Its own record lists doubts. ", "rev-vdW-DF2": -4.27, "r²SCAN+rVV10": -4.88, "optB88-vdW": -3.62, "RPBE": -0.22}, {"member": "CO*, 11 in the cell, or 6.6 a nm²", "note": "Its own record lists doubts.", "rev-vdW-DF2": -2.15, "r²SCAN+rVV10": -2.29, "optB88-vdW": -2.02, "RPBE": 0.9}, {"member": "H*, 18 in the cell, or 10.8 a nm²", "note": "Its own record lists doubts.", "rev-vdW-DF2": -2.11, "r²SCAN+rVV10": -2.54, "optB88-vdW": -1.61, "RPBE": 1.08}, {"member": "NH*, 18 in the cell, or 10.8 a nm²", "note": "Its own record lists doubts.", "rev-vdW-DF2": -0.13, "r²SCAN+rVV10": -0.28, "optB88-vdW": -0.27, "RPBE": 1.22}, {"member": "O*, 18 in the cell, or 10.8 a nm²", "note": "Its own record lists doubts.", "rev-vdW-DF2": 0.05, "r²SCAN+rVV10": -0.2, "optB88-vdW": 0.05, "RPBE": 2.81}], "agreement": {"margin": 0.05, "all methods but RPBE": {"on_each_member's_sign": {"agree": 6, "disagree": 0, "too_close_to_tell": 1}, "on_each_pair's_order": {"agree": 19, "disagree": 2}}, "all methods": {"on_each_member's_sign": {"agree": 3, "disagree": 4}, "on_each_pair's_order": {"agree": 19, "disagree": 2}}, "r²SCAN+rVV10 against rev-vdW-DF2": {"on_each_member's_sign": {"agree": 6, "disagree": 0, "too_close_to_tell": 1}, "on_each_pair's_order": {"agree": 19, "disagree": 0, "too_close_to_tell": 2}, "mean_difference": -0.419, "mean_absolute_difference_as_percent_of_the_mean_size": 16.6, "mean_absolute_difference_in_changes_between_members_as_percent_of_their_mean_size": 12.3}, "optB88-vdW against rev-vdW-DF2": {"on_each_member's_sign": {"agree": 6, "disagree": 0, "too_close_to_tell": 1}, "on_each_pair's_order": {"agree": 19, "disagree": 1, "too_close_to_tell": 1}, "mean_difference": 0.317, "mean_absolute_difference_as_percent_of_the_mean_size": 14.2, "mean_absolute_difference_in_changes_between_members_as_percent_of_their_mean_size": 15.9}, "RPBE against rev-vdW-DF2": {"on_each_member's_sign": {"agree": 3, "disagree": 3, "too_close_to_tell": 1}, "on_each_pair's_order": {"agree": 20, "disagree": 0, "too_close_to_tell": 1}, "mean_difference": 3.12, "mean_absolute_difference_as_percent_of_the_mean_size": 123.8, "mean_absolute_difference_in_changes_between_members_as_percent_of_their_mean_size": 44.7}}}]}